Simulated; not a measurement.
{"material": "amorphous SiO₂/largely crystalline HfO₂ with an oxide layer of 75% P and 25% Ti", "family": "dipole layers between amorphous silica and largely crystalline hafnia", "design": {"dopant": "P", "codopant": "Ti", "share": 25}, "added_cations_1e14_per_cm2": {"P": 5.44, "Ti": 1.81}, "method": "Learned potentials made this structure. NEP89 quenched the two films, and PET-MAD relaxed them, and then, with every mass set to 25 u, melted the middle of the stack at 5000 K, held it at 3200 K for 4.5 ps, cooled it to 1400 K in 9 ps and then to 100 K, and relaxed it. r²SCAN at 500 eV (PAW, Γ point, dipole correction) then relaxed it for up to 12 steps, towards 0.12 eV/Å. Atoms tagged 0 stayed where the potentials put them, and those tagged 2 moved as one body. The undoped stacks' and crystalline oxides' values were calculated beforehand in the DFT code, with the same PAW files. A threshold shift is the vacuum step of a blank, which is the same stack with a layer of HfO₂, less this stack's. Each film's order is measured by the strongest Bragg peak of its outermost 12 cations, which is 1 in a perfect crystal. With only that many atoms, even a glass has a sizeable peak by chance. They are mostly atoms that are held during the melt, so either film can be less ordered nearer the layer. A cell counts only if a chain of bonds to oxygen joins the silica to the hafnia. By our own rule, a bond is within 1.25 times the sum of two covalent radii, or 3.1 Å for Ag, Cd, Hg, Tl, Pb, Bi and Po. This test wasn't applied to the blank's cells, or to those of the check against measurements. In trials with P alone, no chain of bonds joined the silica to the hafnia in 3 of 16 cells. The shift of such a cell is that of two separate faces with the oxide between them, and not of a bonded gate stack.", "check_against_measurements": "This method missed its check: for six elements, differences between mean shifts were 0.32 V off, where 0.25 was allowed and predicting no change gives 0.44. That supports a large change's direction, and not its size. The other quantities are unchecked. No measured shift was compared for P. Measured with Ti alone, in other stacks: about +0.25 V for 1 nm of its oxide (Maeng et al., Applied Physics Letters 96, 082905, 2010).", "limits": "There is no silicon channel, gate metal or fixed charge, and the layer was put at the interface by hand. The potentials have no explicit long-range electrostatics. PET-MAD's energies favour large dipoles more than r²SCAN's do, so it probably exaggerates differences between layers. The slab's free faces can set its gap. The melt's height is fixed by an assumed volume for each oxide, which the added thickness mostly repeats.", "zero_of_the_shifts": "The blank only adds HfO₂ to HfO₂, which should shift nothing, yet its vacuum step lies 0.26 ± 0.05 V from that of the stack with no layer, for an unknown cause. So the zero of these shifts is unsure by about that much, and those from the blank were mostly more negative than the measured ones.", "threshold_shift_of_all_cells_V": {"mean": -0.419, "standard_error": 0.09, "cells": 112, "mean_from_the_stack_with_no_layer": -0.178}, "r2SCAN": {"vacuum_step_hafnia_less_silica_eV": -1.747, "slab_gap_eV": 2.128, "highest_filled_state_shares": {"O": 0.95, "Si": 0.05, "Hf": 0.0, "Ti": 0.0, "P": 0.0}, "lowest_empty_state_shares": {"O": 0.2, "Si": 0.0, "Hf": 0.04, "Ti": 0.76, "P": 0.0}, "threshold_shift_V": 1.293, "largest_force_left_eV_per_angstrom": 0.101, "dopants": {"P": {"effective_coordination_number": 3.93, "oxygen_bond_angstrom": 1.533, "share_of_its_oxygens_on_Si": 0.26, "share_of_its_oxygens_on_Hf": 0.52}, "Ti": {"effective_coordination_number": 3.94, "oxygen_bond_angstrom": 1.862, "share_of_its_oxygens_on_Si": 0.22, "share_of_its_oxygens_on_Hf": 0.44}}, "strongest_Bragg_peak_of_the_outermost": {"Hf": 0.92, "Si": 0.56}, "fewest_bonds_to_cut_to_part_the_films": 5, "Si_O_Si_bridges": 42, "oxygens_on_one_Si": 13, "O_O_bonds": 0}, "structure_from_the_learned_potentials": {"cell_angstrom": [10.5, 10.5, 30.0], "elements": "O O Si Si Si O O O Si O O Si O O Si O Si O Si Si O O O O O Si O Si O O O O Si O Si Si O O Si O O O O Si O O O O O O Si O O Si O O O O O O Si O Si O Si Si O O O Si Si O O O O O O O Hf O O Hf O Hf O Hf Hf O Hf O Hf Hf O O Hf O O O Hf O O O O O O Hf O O Hf O O Hf O O Hf O Hf O Hf O Hf Hf Hf O Hf O Hf O O O Hf O O O O O O O O O Hf O O Hf O O O Ti O O O O O O P Ti O P P O P O O O O O P O O O P", "tags": "111000111001100110111010000111100000001000100111101011110011111010111000221111211121221112211211222122211221112111112111122122111212121122111112111111111111111111111111111", "positions_angstrom": [[2.901, 0.007, 10.403], [9.981, 1.402, 9.584], [1.164, 6.714, 10.888], [5.177, 0.056, 6.902], [10.236, 8.836, 7.288], [8.065, 0.122, 8.601], [3.987, 2.079, 9.396], [10.218, 1.492, 12.247], [4.18, 5.644, 16.103], [1.141, 4.42, 7.682], [4.697, 5.555, 5.721], [3.459, 4.82, 11.255], [4.911, 2.311, 14.239], [2.021, 5.082, 5.317], [1.091, 3.98, 6.115], [0.592, 9.785, 13.287], [4.064, 10.34, 11.542], [6.965, 6.523, 6.865], [9.367, 10.413, 9.539], [5.95, 3.948, 9.501], [1.057, 6.468, 9.283], [5.476, 10.496, 8.465], [8.257, 6.874, 9.33], [4.266, 1.364, 6.503], [8.49, 2.088, 6.872], [3.159, 6.142, 5.847], [2.283, 10.496, 5.531], [5.373, 1.23, 9.517], [3.181, 7.99, 13.651], [9.728, 3.714, 10.851], [4.21, 6.212, 11.828], [9.384, 10.019, 6.492], [2.674, 8.983, 6.045], [4.204, 9.258, 6.623], [2.622, 1.268, 6.515], [8.585, 3.684, 6.528], [8.774, 4.814, 7.709], [2.877, 6.382, 7.434], [2.562, 1.378, 9.593], [6.706, 0.15, 6.296], [2.934, 7.616, 5.163], [1.292, 8.655, 6.877], [8.553, 9.913, 13.431], [8.154, 0.487, 7.023], [1.854, 2.555, 5.937], [9.28, 9.939, 11.069], [3.013, 4.79, 9.601], [3.293, 0.367, 15.562], [4.989, 4.164, 10.747], [9.471, 7.399, 7.095], [3.733, 3.477, 14.108], [7.084, 4.106, 5.938], [7.466, 4.397, 9.987], [0.006, 2.276, 10.841], [5.403, 0.635, 11.036], [4.677, 8.816, 11.731], [10.009, 3.853, 5.682], [5.543, 4.683, 8.085], [3.386, 0.256, 12.926], [7.681, 3.185, 12.277], [8.617, 6.984, 10.921], [3.605, 1.559, 17.686], [9.836, 10.421, 12.52], [2.164, 1.002, 8.075], [3.563, 7.634, 12.112], [2.068, 5.464, 8.498], [1.587, 2.351, 10.468], [6.405, 2.396, 9.174], [4.442, 4.775, 14.797], [8.352, 6.4, 7.727], [6.032, 5.204, 6.611], [10.206, 9.215, 8.868], [9.332, 3.316, 23.192], [1.827, 10.177, 22.573], [2.095, 3.145, 18.891], [1.836, 1.768, 21.034], [7.005, 0.978, 20.2], [3.359, 3.733, 12.59], [3.269, 8.577, 23.022], [0.42, 6.85, 16.614], [7.86, 6.952, 19.368], [8.313, 3.752, 16.415], [9.911, 8.66, 24.837], [5.847, 3.737, 21.925], [1.857, 1.582, 24.498], [3.038, 1.54, 22.835], [1.54, 2.748, 16.827], [4.823, 5.608, 21.944], [2.324, 9.651, 14.186], [4.086, 3.359, 22.988], [8.644, 1.398, 22.988], [0.499, 10.495, 20.943], [2.739, 8.084, 20.996], [6.768, 4.733, 23.733], [6.028, 0.021, 21.794], [10.282, 3.42, 16.355], [9.723, 7.01, 22.951], [7.17, 7.723, 24.763], [5.894, 6.597, 23.812], [10.398, 6.307, 19.156], [9.838, 10.152, 22.697], [1.462, 3.532, 22.699], [1.938, 8.628, 24.652], [2.44, 10.374, 19.529], [5.432, 6.716, 16.167], [0.584, 6.903, 24.412], [1.681, 6.792, 22.713], [7.604, 4.426, 21.098], [8.46, 1.795, 19.33], [8.757, 5.416, 17.444], [1.85, 5.008, 24.721], [3.928, 5.126, 19.455], [9.623, 1.6, 21.171], [7.636, 3.371, 18.289], [8.715, 5.003, 19.498], [6.72, 2.037, 22.544], [8.677, 5.22, 22.953], [4.007, 4.838, 17.481], [0.901, 3.574, 20.637], [8.748, 1.092, 17.316], [0.809, 6.939, 20.834], [2.981, 5.153, 23.013], [0.469, 3.365, 24.393], [7.243, 2.347, 15.196], [8.34, 8.52, 23.358], [9.853, 1.4, 24.68], [3.673, 8.671, 19.282], [2.263, 5.18, 20.704], [7.618, 9.088, 21.305], [7.337, 10.313, 23.356], [6.448, 7.638, 20.7], [9.874, 5.191, 24.733], [0.04, 8.672, 20.476], [5.354, 8.368, 22.575], [7.384, 6.796, 22.344], [4.839, 6.889, 19.421], [3.899, 6.744, 24.073], [4.265, 0.001, 23.26], [4.919, 3.624, 20.081], [4.36, 9.652, 17.532], [9.262, 7.34, 17.752], [10.105, 5.134, 21.292], [0.747, 0.867, 16.787], [0.645, 10.25, 24.286], [1.798, 5.427, 11.638], [10.174, 7.268, 11.27], [7.594, 8.048, 11.671], [3.202, 1.533, 19.646], [2.231, 7.922, 11.218], [5.292, 9.313, 20.196], [9.852, 9.293, 17.296], [9.935, 3.371, 19.327], [5.587, 0.962, 16.296], [1.915, 8.743, 16.033], [1.831, 7.391, 16.685], [7.038, 9.052, 13.054], [7.36, 5.346, 15.293], [8.242, 4.126, 11.31], [6.862, 6.772, 15.508], [7.733, 7.617, 16.428], [10.033, 0.268, 17.516], [6.715, 7.616, 14.214], [8.394, 5.601, 11.807], [10.239, 0.527, 19.044], [2.36, 7.434, 18.147], [4.315, 1.265, 21.021], [4.174, 0.439, 16.771], [6.215, 0.216, 13.993], [2.748, 6.406, 15.902], [2.537, 3.086, 15.18], [6.058, 1.474, 14.819]]}, "structure_after_r2SCAN": {"cell_angstrom": [10.5, 10.5, 30.0], "elements": "O O Si Si Si O O O Si O O Si O O Si O Si O Si Si O O O O O Si O Si O O O O Si O Si Si O O Si O O O O Si O O O O O O Si O O Si O O O O O O Si O Si O Si Si O O O Si Si O O O O O O O Hf O O Hf O Hf O Hf Hf O Hf O Hf Hf O O Hf O O O Hf O O O O O O Hf O O Hf O O Hf O O Hf O Hf O Hf O Hf Hf Hf O Hf O Hf O O O Hf O O O O O O O O O Hf O O Hf O O O Ti O O O O O O P Ti O P P O P O O O O O P O O O P", "tags": "111000111001100110111010000111100000001000100111101011110011111010111000221111211121221112211211222122211221112111112111122122111212121122111112111111111111111111111111111", "positions_angstrom": [[2.93, -0.045, 10.324], [9.979, 1.397, 9.57], [1.16, 6.775, 10.861], [5.177, 0.056, 6.902], [10.236, 8.836, 7.288], [8.065, 0.122, 8.601], [3.986, 2.074, 9.427], [10.142, 1.487, 12.239], [3.855, 5.682, 15.834], [1.141, 4.42, 7.682], [4.697, 5.555, 5.721], [3.439, 4.823, 11.19], [4.641, 2.315, 14.121], [2.021, 5.082, 5.317], [1.091, 3.98, 6.115], [0.409, 9.74, 13.273], [4.04, 10.311, 11.502], [6.965, 6.523, 6.865], [9.364, 10.414, 9.52], [5.967, 3.955, 9.497], [1.08, 6.505, 9.264], [5.476, 10.496, 8.465], [8.249, 6.869, 9.318], [4.266, 1.364, 6.503], [8.49, 2.088, 6.872], [3.159, 6.142, 5.847], [2.283, 10.496, 5.531], [5.371, 1.226, 9.517], [3.144, 7.963, 13.646], [9.742, 3.712, 10.84], [4.192, 6.199, 11.806], [9.384, 10.019, 6.492], [2.674, 8.983, 6.045], [4.204, 9.258, 6.623], [2.622, 1.268, 6.515], [8.585, 3.684, 6.528], [8.774, 4.814, 7.709], [2.877, 6.382, 7.434], [2.561, 1.361, 9.587], [6.706, 0.15, 6.296], [2.934, 7.616, 5.163], [1.292, 8.655, 6.877], [8.34, 9.983, 13.341], [8.154, 0.487, 7.023], [1.854, 2.555, 5.937], [9.205, 9.942, 11.038], [2.989, 4.74, 9.575], [2.992, 0.442, 15.418], [4.998, 4.197, 10.722], [9.471, 7.399, 7.095], [3.486, 3.471, 13.923], [7.084, 4.106, 5.938], [7.485, 4.397, 9.982], [-0.008, 2.258, 10.836], [5.405, 0.594, 11.034], [4.698, 8.804, 11.755], [10.009, 3.853, 5.682], [5.543, 4.683, 8.085], [3.266, 0.193, 12.84], [7.701, 3.225, 12.288], [8.62, 6.996, 10.892], [3.37, 1.634, 17.514], [9.688, 10.432, 12.503], [2.164, 1.002, 8.075], [3.557, 7.616, 12.116], [2.068, 5.464, 8.498], [1.578, 2.289, 10.492], [6.405, 2.392, 9.193], [4.149, 4.822, 14.536], [8.352, 6.4, 7.727], [6.032, 5.204, 6.611], [10.206, 9.215, 8.868], [8.96, 3.394, 22.934], [1.454, 10.254, 22.315], [1.749, 3.25, 18.618], [1.456, 1.851, 20.774], [6.642, 1.03, 19.913], [3.215, 3.644, 12.379], [2.897, 8.654, 22.763], [0.063, 6.93, 16.394], [7.503, 7.026, 19.138], [7.999, 3.888, 16.141], [9.539, 8.738, 24.578], [5.481, 3.827, 21.684], [1.485, 1.659, 24.24], [2.666, 1.618, 22.577], [1.203, 2.829, 16.562], [4.482, 5.704, 21.738], [2.178, 9.603, 14.083], [3.714, 3.436, 22.729], [8.272, 1.475, 22.729], [0.126, 10.569, 20.685], [2.375, 8.167, 20.751], [6.396, 4.81, 23.474], [5.667, 0.086, 21.522], [9.97, 3.523, 16.112], [9.351, 7.088, 22.692], [6.798, 7.801, 24.505], [5.522, 6.674, 23.553], [10.029, 6.363, 18.911], [9.465, 10.229, 22.438], [1.09, 3.61, 22.44], [1.566, 8.706, 24.393], [2.092, 10.43, 19.277], [5.046, 6.817, 15.904], [0.212, 6.98, 24.153], [1.308, 6.87, 22.455], [7.232, 4.512, 20.843], [8.09, 1.862, 19.042], [8.418, 5.521, 17.194], [1.478, 5.085, 24.463], [3.533, 5.172, 19.136], [9.235, 1.662, 20.908], [7.308, 3.459, 18.007], [8.343, 5.071, 19.233], [6.352, 2.108, 22.261], [8.305, 5.298, 22.694], [3.767, 4.839, 17.195], [0.533, 3.666, 20.382], [8.41, 1.132, 17.058], [0.464, 7.008, 20.555], [2.609, 5.23, 22.754], [0.097, 3.442, 24.134], [6.961, 2.41, 15.034], [7.968, 8.597, 23.1], [9.481, 1.477, 24.421], [3.318, 8.703, 19.033], [1.903, 5.26, 20.446], [7.235, 9.153, 21.048], [6.965, 10.391, 23.097], [6.068, 7.681, 20.456], [9.501, 5.268, 24.474], [-0.309, 8.747, 20.186], [4.982, 8.446, 22.316], [7.014, 6.874, 22.094], [4.471, 6.926, 19.181], [3.527, 6.821, 23.815], [3.893, 0.078, 23.001], [4.543, 3.737, 19.847], [4.064, 9.701, 17.347], [8.901, 7.438, 17.536], [9.743, 5.215, 21.045], [0.422, 0.946, 16.538], [0.273, 10.327, 24.027], [1.787, 5.49, 11.599], [10.168, 7.321, 11.24], [7.559, 8.05, 11.598], [2.832, 1.587, 19.402], [2.242, 7.97, 11.215], [4.905, 9.358, 19.957], [9.548, 9.364, 17.055], [9.566, 3.438, 19.093], [5.332, 0.972, 16.137], [1.725, 8.735, 15.944], [1.503, 7.36, 16.513], [6.84, 9.116, 12.842], [6.999, 5.463, 15.063], [8.265, 4.142, 11.3], [6.496, 6.884, 15.29], [7.342, 7.717, 16.244], [9.709, 0.341, 17.263], [6.384, 7.723, 14.0], [8.429, 5.618, 11.787], [9.914, 0.62, 18.788], [2.025, 7.313, 17.988], [3.947, 1.351, 20.774], [3.905, 0.501, 16.605], [6.002, 0.26, 13.85], [2.355, 6.334, 15.708], [2.244, 3.123, 14.939], [5.809, 1.499, 14.675]]}, "notes_on_the_results": {"note": "This is one small cell. Its step scatters from cell to cell by 0.6 to 1.2 V, depending on the layer, so only the mean of many is a prediction. A state's shares are as the DFT code divides it among the atoms, and another division would give other shares. In 32 of the 112 cells in the mean, cutting 3 bonds or fewer would part the two films. The other 80 have a mean shift of −0.44 ± 0.11 V."}, "run_times": ["melt and quench of 2 cells with the learned potential PET-MAD, 64 runs (171 atoms): 2,286 to 6,537 s each on 4 vCPUs (AMD EPYC, Intel Xeon).", "r²SCAN relaxation, 127 runs (171 atoms): 95 to 1,172 s each on 16 vCPUs (AMD EPYC, Intel Xeon).", "HSE06 single point, 3 runs (171 atoms): 509 to 821 s each on 16 vCPUs (AMD EPYC, Intel Xeon)."]}